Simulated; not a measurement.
{"formula": "Zr8Mn", "space_group": "I4/mmm", "property": "plasma frequency and Fermi velocity", "method": {"name": "r²SCAN", "program": "The DFT code and BoltzTraP2 26.3.1", "known_error": "In our tests on 28 metals, its plasma frequencies missed the measured ones by 13% in the median and were mostly too high, most of all in the magnets Fe and FeSn, at 1.7 and 2.6 times the measured."}, "notes": ["BoltzTraP2 interpolated the bands from 1595 irreducible k-points. The sums over the Fermi surface are at 300 K, without spin–orbit coupling. The plasma frequency is Drude's, unscreened. All electrons are taken to have one mean free path λ, which isn't calculated. Correlations that make electrons heavier are left out.", "These are the figures of the magnetic order that is given, and can change much with that order.", "The remaining notes are on the crystal's structure and ground state.", "r²SCAN can give a metal moments that are too large, or that the real one lacks, and can choose the wrong order."], "structure": {"cell": {"a": 9.555, "c": 4.439}, "sites": [["Zr", "8h", 0.336, 0.336, 0], ["Zr", "8i", 0.3319, 0, 0], ["Mn", "2a", 0, 0, 0]], "relaxed_in": "r²SCAN", "starting_structure": "a calculated one from the Alexandria database"}, "values": {"plasma_frequency_eV": 3.44, "rms_fermi_velocity_1e5_m_per_s": 2.82, "resistivity_times_mean_free_path_1e-16_ohm_m2": 13.0, "lowest_plasma_frequency_eV": 3.37, "highest_plasma_frequency_eV": 3.58, "resistivity_times_mean_free_path_along_best_axis_1e-16_ohm_m2": 11.9, "resistivity_times_mean_free_path_along_worst_axis_1e-16_ohm_m2": 13.6, "spin_polarisation_of_current_percent": -41}, "ground_state": {"method": "r²SCAN", "program": "dft", "energy_above_hull_meV_per_atom": 92, "magnetic_order": "ferromagnetic"}, "notes_on_the_results": {"notes": ["The plasma frequency is 3.37 eV in the ab plane and 3.58 along c, with a root mean square of 3.44.", "The resistivity times λ is 13.6 × 10⁻¹⁶ Ω m² in the ab plane and 11.9 along c, with a harmonic mean of 13.0.", "The mean plasma frequency is 1.87 eV for the majority spin and 2.89 eV for the minority spin, which add in squares. In these sums the two spins have 0.63 and 0.65 states per eV and atom, with root-mean-square velocities of 2.18 and 3.33 × 10⁵ m/s. With one relaxation time, the current's spin polarisation is 41%, in favour of the minority spin."]}, "run_times": {"this_property": ["r²SCAN single point with band energies, 11 runs (9 atoms, 648 k-points, spin-polarised): from 29 s (bands at 48 k-points) to 89 s (bands at 531 k-points) on 16 vCPUs (Intel Xeon), summing to 11 min.", "BoltzTraP2, band interpolation and Boltzmann transport, 5 runs (9 atoms, 20 bands): from 6 s (110 irreducible k-points) to 33 s (1,595 irreducible k-points) on 4 vCPUs (AMD EPYC), summing to 66 s.", "Together these used 2.9 vCPU-hours."]}}